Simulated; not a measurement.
{"formula": "Ti8MnPd3", "space_group": "P4/mmm", "property": "plasma frequency and Fermi velocity", "method": {"name": "r²SCAN", "program": "The DFT code and BoltzTraP2 26.3.1", "known_error": "In our tests on 28 metals, its plasma frequencies missed the measured ones by 13% in the median and were mostly too high, most of all in the magnets Fe and FeSn, at 1.7 and 2.6 times the measured."}, "notes": ["BoltzTraP2 interpolated the bands from 1058 irreducible k-points. The sums over the Fermi surface are at 300 K, without spin–orbit coupling. The plasma frequency is Drude's, unscreened. All electrons are taken to have one mean free path λ, which isn't calculated. Correlations that make electrons heavier are left out.", "These are the figures of the magnetic order that is given, and can change much with that order.", "The remaining notes are on the crystal's structure and ground state.", "r²SCAN can give a metal moments that are too large, or that the real one lacks, and can choose the wrong order."], "caution": "The crystal's structure or ground state is in some doubt; see the notes after the results.", "structure": {"cell": {"a": 3.112, "c": 19.569}, "sites": [["Ti", "2g", 0, 0, 0.1643], ["Ti", "2g", 0, 0, 0.3302], ["Ti", "2h", 0.5, 0.5, 0.0765], ["Ti", "2h", 0.5, 0.5, 0.417], ["Mn", "1a", 0, 0, 0], ["Pd", "1b", 0, 0, 0.5], ["Pd", "2h", 0.5, 0.5, 0.2476]], "relaxed_in": "r²SCAN", "starting_structure": "a calculated one, made by putting other elements into a structure from the Materials Project or the Crystallography Open Database and relaxing it with the learned potential PET-OMat"}, "values": {"plasma_frequency_eV": 3.67, "rms_fermi_velocity_1e5_m_per_s": 3.18, "resistivity_times_mean_free_path_1e-16_ohm_m2": 12.1, "lowest_plasma_frequency_eV": 1.48, "highest_plasma_frequency_eV": 4.37, "resistivity_times_mean_free_path_along_best_axis_1e-16_ohm_m2": 8.56, "resistivity_times_mean_free_path_along_worst_axis_1e-16_ohm_m2": 66.4}, "ground_state": {"method": "r²SCAN", "program": "dft", "energy_above_hull_meV_per_atom": 23, "magnetic_order": "antiferromagnetic", "kind_of_order_is_decided_in_this_method": false}, "notes_on_the_results": {"notes": ["The plasma frequency is 4.37 eV in the ab plane and 1.48 along c, with a root mean square of 3.67. On their own k-mesh, these sums have 0.80 states per eV and atom at the Fermi level.", "The resistivity times λ is 8.56 × 10⁻¹⁶ Ω m² in the ab plane and 66.4 along c, with a harmonic mean of 12.1.", "The remaining notes are on the crystal's structure and ground state.", "The magnetic order is undecided, since the lowest states are too close to rank with confidence."]}, "run_times": {"this_property": ["r²SCAN single point with band energies, 17 runs (24 atoms, 242 k-points, spin-polarised): from 56 s (bands at 42 k-points) to 3.0 min (bands at 265 k-points) on 16 vCPUs (AMD EPYC), summing to 36 min.", "BoltzTraP2, band interpolation and Boltzmann transport, 5 runs (24 atoms, 44 bands): from 7 s (42 irreducible k-points) to 24 s (1,058 irreducible k-points) on 4 vCPUs (AMD EPYC), summing to 63 s.", "Together these used 9.8 vCPU-hours."]}}